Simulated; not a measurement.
{"formula": "BaSr3Au", "space_group": "Pm-3m", "property": "relaxed structure and formation energy", "method": {"name": "r²SCAN", "program": "dft", "known_error": "On alloys and other crystals with few anions or none in our tests, it missed measured formation enthalpies by 0.05 eV per atom and volumes by 1.5% on average. Its competing phases and elements may have used any of our builds. Put on one zero, their energies agreed within 0.13 meV per atom in nine of ten, but about one magnetic run in fifty ended in another state."}, "notes": ["A learned potential took the relaxation's first steps, and DFT finished it. No distortion of lower symmetry was looked for, except any that an order of spins or orbitals brings, so the crystal may be unstable against one.", "The values with spin–orbit coupling rest on a further run, with no atom moved. All the others leave it out.", "The hull is built from a list of measured and predicted phases of these elements, in the same method. Most of those were relaxed by a learned potential and then loosely by DFT, which in a few left the potential's cell as it was.", "In our tests the cohesive energies of 22 transition metals missed by 0.4 eV per atom on average, and a compound carries its elements' errors in proportion.", "The states at the Fermi level are averaged over about 0.1 eV.", "The formation energy is relative to bcc Ba, fcc Sr (ferromagnetic in r²SCAN, unlike the real metal; the moments lower that metal by about 8 meV per Sr atom) and fcc Au.", "Our list of phases has no other structure of this formula, so none was compared."], "structure": {"cell": {"a": 6.254}, "sites": [["Ba", "1a", 0, 0, 0], ["Sr", "3c", 0, 0.5, 0.5], ["Au", "1b", 0.5, 0.5, 0.5]], "relaxed_in": "r²SCAN", "before_relaxation": {"source": "a calculated one from the Alexandria database", "space_group": "Pm-3m", "cell": {"a": 6.256}, "sites": [["Ba", "1a", 0, 0, 0], ["Sr", "3c", 0, 0.5, 0.5], ["Au", "1b", 0.5, 0.5, 0.5]]}}, "values": {"formation_energy_eV_per_atom": -0.357, "energy_above_hull_meV_per_atom": 8, "cohesive_energy_eV_per_atom": 2.53, "band_gap_eV": 0.0, "states_at_fermi_level_per_eV_per_atom": 0.79, "unenhanced_sommerfeld_coefficient_mJ_per_K2_per_mol_of_atoms": 1.86, "density_g_per_cm3": 4.05, "volume_Å3_per_atom": 48.92, "magnetic_order": "none", "formation_energy_with_spin_orbit_eV_per_atom": -0.36, "band_gap_with_spin_orbit_eV": 0.0, "states_at_fermi_level_with_spin_orbit_per_eV_per_atom": 0.91, "dimensions_of_bonding": 3, "is_polar": false, "nearest_neighbours_Å": {"Sr–Au": 3.13, "Ba–Sr": 4.42}, "neighbours": {"Ba": "12 Sr at 4.42 Å [cuboctahedron]", "Sr": "2 Au at 3.13 Å (180° apart), 4 Ba at 4.42 Å and 8 Sr at 4.42 Å", "Au": "6 Sr at 3.13 Å [octahedron]"}, "lowest_mixture_of_other_formulas": [{"formula": "Sr5Au2", "space_group": "C2/c", "share_of_atoms": 0.7, "formation_energy_eV_per_atom": -0.513, "structure_is_by_analogy": true}, {"formula": "Ba13Sr2", "space_group": "P-1", "share_of_atoms": 0.226, "formation_energy_eV_per_atom": -0.022, "structure_is_from": "Alexandria"}, {"formula": "BaSr17", "space_group": "C2/m", "share_of_atoms": 0.074, "formation_energy_eV_per_atom": -0.006, "structure_is_by_analogy": true}], "energy_above_that_mixture_meV_per_atom": 8}, "notes_on_the_results": {"notes": ["The relaxed crystal is itself among the listed phases, one from Alexandria.", "Weak moments appear on a coarse mesh of k-points, but not on the finest."]}, "run_times": {"relaxation_and_ground_state": ["The learned potential PET-MAD, first guess at the structure, which DFT may not use (5 atoms): 17 s on 4 vCPUs (AMD EPYC).", "r²SCAN single point, 7 runs: from 6 s (5 atoms, 128 k-points, light settings) to 20 s (10 atoms, 64 k-points, spin-polarised, light settings) on 4 vCPUs (AMD EPYC), summing to 83 s.", "r²SCAN relaxation (5 atoms, 256 k-points, spin-polarised, 6 steps): 49 s on 4 vCPUs (AMD EPYC).", "r²SCAN relaxation, 2 runs (5 atoms, 500 k-points, spin-polarised, 4 steps): 12 to 13 s each on 16 vCPUs (AMD EPYC).", "r²SCAN single point with band energies (5 atoms, 256 k-points, bands at 44 k-points): 11 s on 4 vCPUs (AMD EPYC).", "r²SCAN single point with density of states (5 atoms, 5×5×5 k-mesh, 10×10×10 k-mesh for the density of states): 15 s on 4 vCPUs (AMD EPYC).", "r²SCAN+SOC single point with density of states (5 atoms, 5×5×5 k-mesh, 10×10×10 k-mesh for the density of states): 13 s on 16 vCPUs (AMD EPYC).", "Together these used 22 vCPU-minutes."]}}